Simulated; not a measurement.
{"formula": "V2CSb", "space_group": "P6_3/mmc", "property": "Mössbauer parameters", "of": {"nucleus": "121Sb"}, "method": {"name": "r²SCAN", "program": "dft", "known_error": "In our tests its isomer shifts missed 16 measured ones by 0.5 mm/s on average, and its quadrupole couplings missed 83 measured ones of various elements, three of them Sb's, by 10% in the median."}, "notes": ["The parameters are for atoms at rest. Velocities are for the γ ray of 37.13 keV. The coupling is eQVzz, for the ground level's tabulated quadrupole moment Q of −543 mb (Stone, IAEA, INDC(NDS)-0833, 2021).", "The hyperfine field rests on the calculated magnetic order, leaves out its orbital and dipolar parts, and isn't given as a value. At Sb in Pd₂MnSb it was 15% too large (Phys. Rev. C 13, OSTI 7362589).", "The isomer shift is against InSb, from the density at the nucleus by a straight line that is fitted to the measured shifts of 16 sites. In our tests that line put InSb itself at +0.47 mm/s, and not at zero. How well it ranks similar crystals hasn't been tested.", "Spin–orbit coupling is left out, which can move the gradients at and beside Sb. In our tests it moved some heavy elements' by next to nothing, and Bi's in Bi₂Se₃ by over half.", "The gradients are those of the magnetic state, whose order, uneven filling of the orbitals or slight distortion can give a site a gradient or an asymmetry that the structure's symmetry forbids.", "The remaining notes are on the crystal's structure and ground state.", "r²SCAN can give a metal moments that are too large, or that the real one lacks, and can choose the wrong order."], "structure": {"cell": {"a": 3.166, "c": 12.564}, "sites": [["V", "4f", "1/3", "2/3", 0.5775], ["C", "2a", 0, 0, 0], ["Sb", "2c", "1/3", "2/3", 0.25]], "relaxed_in": "r²SCAN", "starting_structure": "a calculated one from the Open Quantum Materials Database"}, "values": {"sites": {"Sb": {"isomer_shift_mm_per_s": -0.03, "quadrupole_coupling_mm_per_s": 11.46, "Vzz_1e21_V_per_m2": -26.1, "asymmetry": 0, "Vzz_axis": "along c", "contact_hyperfine_field_T": null}}}, "ground_state": {"method": "r²SCAN", "program": "dft", "energy_above_hull_meV_per_atom": 124, "magnetic_order": "antiferromagnetic"}, "notes_on_the_results": {"notes": ["At Sb the calculation gives a contact hyperfine field of size 15.9 T.", "By Löwdin's projections, Sb's valence shell holds 1.64 s and 3.53 p electrons, of which the p orbital along the axis of Vzz holds 1.37 electrons, and the two across it 1.08 each on average. These counts move charge from anions to cations, so they compare only between sites with like neighbours, and to about 0.03 electron. In our tests such counts followed large changes of a gradient, but not always those of about 10%. In a few test crystals an s electron was worth about −19 mm/s of shift, and a p electron +1."]}, "run_times": {"this_property": ["r²SCAN single point with electric field gradients, 2 runs (8 atoms, spin-polarised): 37 s (2,000 k-points) and 85 s (4,732 k-points) on 16 vCPUs (Intel Xeon).", "r²SCAN single point (8 atoms, 1,024 k-points, spin-polarised): 1.7 min on 4 vCPUs (Intel Xeon).", "Together these used 39 vCPU-minutes."]}}